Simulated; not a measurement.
{"formula": "CuBSe2", "space_group": "I-42d", "property": "point defect", "of": {"defect": "Si on B's site"}, "method": {"name": "r²SCAN supercell at one k-point, searched from several starting structures in PBEsol, corrected for its size, and set against HSE06's band edges", "program": "VASP 6.6.1, with our DFT code for the band edges and the permittivity, and pydefect 0.10.1 for the correction", "known_error": "Twenty donors' levels were 0.15 eV from measured ones on average, but the seven deeper than 0.1 eV were 0.4 off and the worst 1.4; formation energies were 0.5 eV off for Schottky and Frenkel pairs, nearly all in halides, and a like calculation of neutral oxygen vacancies was 0.8 eV off."}, "notes": ["Only the nearest neighbours are listed, so longer bonds may be left out.", "The remaining notes are on the crystal's structure and ground state.", "r²SCAN puts Cu's and Ag's filled d levels too high, so such a compound's gap is typically 0.6 to 1.1 eV too narrow, and can close."], "caution": "Some of these results are doubtful; see the notes after them.", "structure": {"cell": {"a": 5.287, "c": 9.67}, "sites": [["Cu", "4a", 0, 0, 0], ["B", "4b", 0, 0, 0.5], ["Se", "8d", 0.2963, 0.25, 0.125]], "relaxed_in": "r²SCAN", "starting_structure": "a calculated one from the Materials Project"}, "values": {"host_band_gap_eV": 2.39, "stable_charges": [1, -1], "transition_levels": [{"charges": "+1/-1", "above_valence_band_eV": 1.6, "below_conduction_band_eV": 0.79}], "formation_energy_with_fermi_level_at_valence_band_top_eV": {"+1": 0.56, "0": 2.45, "-1": 3.76, "-2": 6.62, "-3": 9.19}, "formation_energy_with_fermi_level_in_mid_gap_eV": 1.75, "growth_for_these_energies": {"favours_the_defect": "most", "chemical_potentials_from_elements_at_0_K_eV": {"Si": -1.46, "B": -0.37}, "in_equilibrium_with": ["the phases into which the crystal would decompose, in its place", "solid BSe from our own calculations", "solid Cu₃SiSe₄ from OQMD"]}, "capture_of_a_carrier": {"charge_before": -1, "captures": "hole", "zero_phonon_line_eV": 1.31, "relaxation_energy_eV": 0.14, "mean_phonon_energy_meV": 37, "huang_rhys_factor": 3.8, "classical_barrier_to_nonradiative_capture_eV": 2.46, "emission_peak_if_radiative_eV": 1.17, "emission_width_at_300_K_eV": 0.22}}, "ground_state": {"method": "r²SCAN", "program": "our DFT code", "energy_above_hull_meV_per_atom": 42, "magnetic_order": "none"}, "notes_on_the_results": {"notes": ["Charges from +1 to −3 were calculated, in a supercell of 48 atoms whose images lie 9.7 Å apart. There, at one mean-value k-point, away from Γ, VASP relaxed 18 defect structures with PBEsol, and then, with r²SCAN, the best at each charge that the defect held. A relaxation stops, often at its first step in the second functional, once it is predicted to gain under 4 meV more in the first or 8 meV in the second, and that gain is counted. One that runs out of steps may have up to 50 meV left. The size correction (after Kumagai and Oba) uses a static permittivity of 9.9.", "Aligned by the mean electrostatic potential, HSE06's valence-band top lies 0.58 eV below r²SCAN's, and its conduction-band bottom 0.10 eV above r²SCAN's, whose gap is 1.72 eV with the supercell's settings. Unless it is said below, a deep level stays put while those edges move, so its depth changes by that edge's shift.", "The level (+1/−1) takes more than one electron at once (negative U), and there the charge 0 lies 0.29 eV higher.", "At a charge of +1, it has 4 Se at 2.27 Å, where B had 4 Se at 2.09 Å. At a charge of −1, it has 3 Se at 2.36 to 2.40 Å and 2 Cu at 2.37 to 2.46 Å, where B had 4 Se at 2.09 Å, and lies 1.6 Å off the site.", "At a charge of −3 it or the atoms near it can rearrange, but the best such structure that was found misses being stable by 0.64 eV where it comes nearest: it has 2 Cu at 2.25 to 2.29 Å and 3 Se at 2.44 to 2.53 Å, where B had 4 Se at 2.09 Å, and lies 0.9 Å off the site, and 2 Cu atoms have moved 1.0 to 1.1 Å off their sites.", "These energies put the crystal 42 meV per atom above its competing phases of other formulas, so it is taken as level with them, which narrows the chemical potentials' range or fixes them.", "At a charge of −1 the defect can capture a hole from the valence-band top, which frees 1.31 eV. The atoms then move, by 1.8 amu^½ Å in mass-weighted distance, and give 0.14 eV to phonons, so the emission peaks at 1.17 eV. Of that relaxation, 0.02 eV is the correction for the cell's size, mostly for the ions' polarisation beyond it. The motion and its forces are only those within the cell. By the forces that set off that motion, the phonons' mean energy is 37 meV, and so the Huang–Rhys factor is 3.8. That makes the band 0.17 eV wide at half its height in the cold, and 0.22 eV at 300 K. The two states' parabolas cross 2.5 eV up, which is the classical barrier to capture without light. Any error in HSE06's gap passes into these energies. This capture is at the level (0/−1), 1.31 eV above the valence-band top and 1.08 eV below the conduction-band bottom. That isn't among the levels above, since the state at a charge of 0 misses being stable by 0.29 eV where it comes nearest. In that state, with one unpaired electron and 56% of the atoms' spin on two Cu, one Si and one Se, it has 3 Se at 2.30 to 2.33 Å and 2 Cu at 2.35 to 2.51 Å, where B had 4 Se at 2.09 Å, and lies 1.4 Å off the site. Stiff modes rule the phonons' mean energy, so the Huang–Rhys factor is a lower bound. In our tests in GaN, this method's emission peaks were 0.15 to 0.9 eV too low.", "These further numbers aren't settled. At a charge of 0 the search for a trapped electron found one that is bound by 0.49 eV, but only 18% of it lies on its leading atom. The distortion that traps the electron costs 1.24 eV, so that its light would peak at 0.66 eV."]}, "run_times": {"this_property": ["Our DFT code, r²SCAN single point (8 atoms, 75 k-points): 4 s on 4 vCPUs (AMD EPYC).", "Our DFT code, HSE06 single point with band energies (8 atoms, 75 k-points, bands at 2 k-points): 17 s on 16 vCPUs (AMD EPYC).", "Our DFT code, r²SCAN single point with band energies (8 atoms, 147 k-points, bands at 4 k-points): 13 s on 4 vCPUs (AMD EPYC).", "Our DFT code, r²SCAN DFPT Γ-point phonons, permittivity and Born charges with their ground state (8 atoms, 5×5×5 k-mesh, 5×5×5 k-mesh for the density and further k-points of its own for the field's response): 31 s on 16 vCPUs (Intel Xeon).", "pydefect, finite-size charge corrections, 24 runs: 2 to 3 s each on 4 vCPUs (Intel Xeon), summing to 49 s.", "Its runs, timed or not, include those on the perfect crystal, and any on an element, but not those behind its hull of competing phases."]}}